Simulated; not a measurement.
{"formula": "Ba3SrSb2O9", "space_group": "P-1", "property": "point defect", "of": {"defect": "O vacancy", "site": ["O", "2i", 0.0542, 0.5641, 0.2346]}, "method": {"name": "DD-RSH-CAM supercell at one k-point, with the atoms held where r²SCAN left them after a search in PBEsol, and corrected for its size", "program": "Our DFT code for the hybrid's energies, with VASP 6.6.1 for the search and the defect's orbitals, our DFT code for the band gap and the permittivities, and pydefect 0.10.1 for the correction", "known_error": "Seven anion vacancies' levels were 0.2 eV from measured ones on average. Those checks against measurement, and any on this hybrid's levels in the notes, took its energies from VASP, and weren't repeated with our DFT code's, which are used here."}, "notes": ["Only the nearest neighbours are listed, so longer bonds may be left out.", "In our tests on nine oxides of Zn, Cd or main-group metals, DD-RSH-CAM's gap was always wider than the measured one, by 0.7 eV on average. So this gap may be too wide, and levels may lie nearer one edge or both than is given.", "The remaining notes are on the crystal's structure and ground state.", "The gap in r²SCAN is typically 20 to 30% too narrow, by our tests."], "caution": "Some of these results are doubtful; see the notes after them.", "values": {"host_band_gap_eV": 6.84, "stable_charges": [2, 0], "further_charges_may_be_stable": true, "transition_levels": [{"charges": "+2/0", "above_valence_band_eV": 4.21, "below_conduction_band_eV": 2.63}]}, "structure": {"cell": {"a": 6.114, "b": 6.118, "c": 15.173, "alpha": 90.17, "beta": 91.99, "gamma": 119.79}, "sites": [["Ba", "2i", 0.0115, 1.005, 0.2498], ["Ba", "2i", 0.3087, 0.6465, 0.9067], ["Ba", "2i", 0.3567, 0.6781, 0.5976], ["Sr", "1a", 0, 0, 0], ["Sr", "1b", 0, 0, 0.5], ["Sb", "2i", 0.3087, 0.6493, 0.344], ["Sb", "2i", 0.3591, 0.6874, 0.1562], ["O", "2i", 0.0542, 0.5641, 0.2346], ["O", "2i", 0.0815, 0.327, 0.3939], ["O", "2i", 0.1761, 0.8421, 0.3981], ["O", "2i", 0.1774, 0.3999, 0.0767], ["O", "2i", 0.2756, 0.908, 0.0906], ["O", "2i", 0.3131, 0.1996, 0.891], ["O", "2i", 0.4151, 0.2602, 0.5713], ["O", "2i", 0.4378, 0.486, 0.2544], ["O", "2i", 0.5151, 0.9468, 0.2612]], "relaxed_in": "r²SCAN", "starting_structure": "a measured one from the Crystallography Open Database"}, "ground_state": {"method": "r²SCAN", "program": "our DFT code", "energy_above_hull_meV_per_atom": 0, "magnetic_order": "none"}, "notes_on_the_results": {"notes": ["Charges from +2 to 0 were calculated, in a supercell of 90 atoms whose images lie 10.6 Å apart. There, at one mean-value k-point, away from Γ, VASP relaxed nine defect structures with PBEsol, and then, with r²SCAN, the best at each charge that the defect held. A relaxation stops, often at its first step in the second functional, once it is predicted to gain under 4 meV more in the first or 8 meV in the second, and that gain is counted. One that runs out of steps may have up to 50 meV left. The size correction (after Kumagai and Oba) uses a static permittivity of 16 to 28 by axis. Of three sites it is on the one that is lowest at a charge of +2, by 0.64 and 0.68 eV in PBEsol. Its other charges were started only there, and on another site its levels may differ. Of the nine sites that O has, only three were calculated.", "VASP then ran DD-RSH-CAM on three of the defect's structures and on the perfect cell, with the atoms held. Those are the states that were stable in r²SCAN or might become so, and the hybrid hasn't tested any other charge. The valence-band top is the perfect cell's highest level, moved by r²SCAN's step from its k-point to the true top, and the gap of 6.8 eV is DD-RSH-CAM's by our DFT code. These values leave out spin–orbit coupling, which hardly changes the ground state's gap. DD-RSH-CAM's share of exact exchange falls from 100% at short range to 28% at long range, which is the inverse of the crystal's electronic permittivity, and is half way between at 0.3 Å. Our DFT code then ran each of VASP's DD-RSH-CAM supercells again, with its own PAW files, starting from VASP's spins, and sought no other spin. The hybrid's energies and forces, the potentials for its size corrections and the perfect cell's levels are all our DFT code's. VASP's runs give only the shapes and heights of the defect's orbitals, which decide whether a state counts, and the atoms' shares of the spin.", "As the Fermi level rises through the gap, the defect's charge goes from +2 to 0. (+2/0) lies 4.21 eV above the valence-band top and 2.63 eV below the conduction-band bottom. It takes more than one electron at once (negative U), and there the charge +1 lies 0.66 eV higher. No negative state was found to be stable in the gap.", "Counting from the valence-band top, the study from r²SCAN's energies, in HSE06's gap of 5.1 eV, has (+2/0) at 2.84 eV. That puts (+2/0) 2.28 eV below HSE06's conduction-band bottom.", "At a charge of +2, one O atom nearby moves 1.7 Å, to lie between two empty sites, and then has 2 Sb at 1.98 to 2.04 Å and 1 Ba at 2.75 Å. At a charge of 0, its 2 nearest Sb (at first 2.05 to 2.11 Å away) move by up to 0.2 Å outwards and 0.1 Å inwards.", "At a charge of +2, DD-RSH-CAM leaves a force of 1.4 eV/Å, net of any in the perfect cell, on an atom, so that state might gain up to some tenths of an eV by relaxing.", "No run was made at a negative charge, since the search stops where PBEsol shows no level of the defect's own for more electrons, so such a state isn't ruled out."]}, "run_times": {"this_property": ["Our DFT code, r²SCAN DFPT permittivity and Born charges with their ground state (30 atoms, 24 k-points, further k-points of its own for the field's response): 39 s on 16 vCPUs (AMD EPYC).", "Our DFT code, RPA@r²SCAN dielectric matrix at one q-point with its ground state (30 atoms, 4 k-points, 2,053 empty bands, 150 eV screening cutoff): 4.3 min on 16 vCPUs (Intel Xeon).", "Our DFT code, DD-RSH-CAM single point (30 atoms, 12 k-points): 5.0 min on 16 vCPUs (Intel Xeon).", "Our DFT code, DD-RSH-CAM's screened stand-in single point with band energies (30 atoms, 12 k-points, bands at 4 k-points): 6.3 min on 16 vCPUs (Intel Xeon).", "Our DFT code, r²SCAN single point (30 atoms, 24 k-points): 8 s on 16 vCPUs (Intel Xeon).", "Our DFT code, HSE06 single point with band energies (30 atoms, 12 k-points, bands at 4 k-points): 5.0 min on 16 vCPUs (Intel Xeon).", "Our DFT code, r²SCAN single point with band energies (30 atoms, 50 k-points, bands at 4 k-points): 22 s on 16 vCPUs (Intel Xeon).", "Our DFT code, r²SCAN DFPT Γ-point phonons, permittivity and Born charges with their ground state (30 atoms, 24 k-points, further k-points of its own for the field's response): 2.7 min on 16 vCPUs (AMD EPYC).", "pydefect, finite-size charge corrections, 12 runs: 2 to 4 s each on 4 vCPUs, summing to 32 s.", "Our DFT code, DD-RSH-CAM single point of a supercell, 4 runs (1 k-point): from 6.4 min (90 atoms) to 13 min (89 atoms) on 4 vCPUs (Intel Xeon), summing to 38 min.", "Its runs, timed or not, include those on the perfect crystal, and the semilocal search for the defect's structures."]}}